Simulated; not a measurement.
{"material": "amorphous Ta₇₉Ti₁₁Lu₁₀ oxide", "family": "amorphous high-κ oxides", "design": {"base": "Ta", "second": "Ti", "second_percent": 11, "third": "Lu", "third_percent": 10, "fourth": null, "fourth_percent": 0, "nitrogen": 0}, "nominal_atomic_percent": {"Lu": 2.99, "O": 70.1, "Ta": 23.62, "Ti": 3.29}, "method": "One cell of this glass, which learned potentials quenched from the melt and DFT then relaxed. One cell's values scatter about the glass's. Springs kept the hot anions from pairing. So fast a quench leaves more disorder than a real glass has, and the composition may really crystallise or unmix. VASP then calculated the cells in r²SCAN+rVV10 at one k-point, without spin. A cell counts as relaxed if no force is over 0.15 eV/Å. A learned potential proposes how the ions follow a strain or a field, and directions in which it slides are pinned. That can leave one cell's modulus a fifth too high. The moduli are Voigt's averages, an upper bound. Neighbours are counted within 1.32 times the cation's usual distance to its three nearest anions, and their means are over the cations. The mean bond length averages each kind of bond's median. The formation energy is from the elements' crystals and molecules, whose runs had their own cutoff and k-meshes, with no correction. The electrons' responses are plain r²SCAN's. The spectrum is of independent electrons on a finer mesh, with the empty bands raised by HSE06's shift. Tauc's line is fitted where α is 30,000 to 200,000 per cm, and no gap is given where it ends well below the cells' lowest transitions. The index is at 633 nm, from ε∞ in a finite field, with that spectrum's dispersion.", "check_against_measurements": {"summary": "Against measurements on dense films and bulk glasses of oxides and oxynitrides, this method's mean error, and its root-mean-square error in a change, were: density 1% low and 5% (45 cases); Young's modulus 18% low and 21% (29 cases); index 1% high and 3% (34 cases); dielectric constant κ 3% low and 37% (76 cases); Tauc gap 13% low and 23% (31 cases, and 1 with no value). Over amorphous materials of all sorts, they were 1% high and 2% for 50 bond lengths, and 1% high and 13% for 53 coordination numbers. No formation energy or thermal conductivity was compared.", "properties": {"density": {"bar": "met", "least_change_taken_as_resolved": "12%"}, "Young's modulus": {"bar": "missed, with an error in a change of 21% (23% among films), against a bar of 11% and 64% for predicting no change", "least_change_taken_as_resolved": "26%"}, "refractive index": {"bar": "missed, with an error in a change of 4.1% among films, against a bar of 3.5% and 19% for predicting no change", "least_change_taken_as_resolved": "7%"}, "dielectric constant κ": {"bar": "missed, with an error in a change of 37% (45% among films), against a bar of 15% and 90% for predicting no change", "least_change_taken_as_resolved": "57%"}, "Tauc gap": {"bar": "missed, with an error in a change of 23%, against a bar of 9% and 39% for predicting no change", "least_change_taken_as_resolved": "26%"}, "mean bond length": {"bar": "missed, with an error in a change of 2.7% among films, against a bar of 2% and 22% for predicting no change", "least_change_taken_as_resolved": "4%"}, "mean coordination number": {"bar": "missed, with an error in a change of 13% (15% among films), against a bar of 10% and 69% for predicting no change", "least_change_taken_as_resolved": "17%"}}}, "atoms_in_the_cell": {"Lu": 3, "O": 68, "Ta": 23, "Ti": 3}, "density_g_per_cm3": 7.609, "youngs_modulus_gpa": 116.652, "mean_coordination": 5.828, "mean_bond_length_angstrom": 2.008, "formation_energy_ev_per_atom": -3.121, "bulk_modulus_gpa": 95.154, "shear_modulus_gpa": 45.016, "failures": [], "structure_from_the_learned_potential": {"cubic_cell_side_angstrom": 11.029, "positions_angstrom": {"Lu": [[2.348, 3.348, 7.09], [2.408, 0.731, 9.749], [6.475, 3.479, 1.475]], "O": [[6.558, 5.066, 10.434], [3.127, 10.937, 1.69], [10.458, 2.385, 10.6], [1.585, 4.145, 9.368], [1.539, 1.179, 6.14], [7.233, 0.893, 1.482], [2.282, 2.165, 0.382], [8.882, 3.732, 8.524], [5.801, 8.245, 3.34], [5.806, 5.664, 2.094], [1.53, 6.941, 9.707], [1.321, 8.448, 2.769], [4.13, 2.559, 5.769], [9.213, 0.283, 8.249], [7.658, 4.032, 5.798], [4.77, 10.887, 4.247], [0.268, 2.764, 2.405], [2.161, 10.062, 4.488], [6.36, 8.71, 8.918], [0.529, 0.475, 8.855], [6.56, 1.829, 5.956], [2.699, 1.766, 3.541], [8.513, 6.933, 2.455], [8.687, 8.848, 7.288], [3.114, 8.446, 0.51], [10.21, 9.135, 9.758], [2.101, 4.503, 2.463], [8.488, 7.147, 9.971], [3.306, 9.905, 9.159], [5.015, 1.796, 0.647], [5.619, 5.207, 5.198], [10.791, 7.486, 0.791], [5.271, 10.22, 11.021], [9.927, 9.545, 2.478], [7.098, 2.491, 10.372], [3.279, 5.159, 7.768], [6.818, 2.943, 3.621], [8.611, 3.588, 1.427], [7.456, 9.198, 1.515], [10.917, 9.927, 6.54], [3.97, 0.071, 6.635], [9.834, 3.703, 4.332], [9.0, 6.448, 6.067], [4.435, 3.517, 2.446], [9.648, 0.383, 0.835], [6.617, 7.742, 5.759], [1.0, 10.44, 0.113], [10.345, 5.307, 10.102], [4.083, 8.516, 5.307], [6.125, 0.598, 8.755], [3.304, 6.731, 3.328], [7.449, 10.177, 4.048], [10.69, 7.126, 7.981], [9.999, 8.16, 4.511], [3.548, 1.935, 8.368], [6.865, 5.787, 8.01], [9.045, 1.385, 3.191], [4.411, 7.022, 9.326], [1.507, 4.125, 5.244], [3.563, 5.33, 0.266], [9.47, 1.397, 5.912], [6.501, 10.332, 6.599], [0.202, 2.782, 7.643], [5.92, 7.558, 0.257], [7.953, 10.573, 10.135], [5.778, 3.26, 7.954], [0.07, 6.012, 3.361], [1.225, 7.585, 5.707]], "Ta": [[7.103, 3.839, 9.062], [5.139, 1.388, 7.282], [3.068, 0.57, 4.973], [10.597, 7.193, 9.908], [9.805, 2.219, 1.492], [8.354, 10.554, 2.453], [3.758, 5.317, 2.131], [10.335, 7.653, 2.667], [10.89, 0.708, 7.017], [6.745, 7.44, 2.021], [5.821, 9.436, 4.956], [0.619, 4.257, 3.684], [6.732, 6.941, 9.642], [8.488, 2.551, 4.794], [7.198, 6.026, 6.126], [2.455, 8.12, 4.458], [3.41, 1.818, 1.731], [7.633, 10.098, 8.123], [6.478, 0.596, 10.807], [4.319, 8.801, 10.155], [10.713, 3.645, 9.275], [10.288, 8.042, 6.354], [2.865, 5.687, 9.466]], "Ti": [[10.141, 10.833, 10.073], [1.934, 9.595, 1.345], [5.772, 3.407, 5.112]]}}, "structure_relaxed_by_dft": {"cubic_cell_side_angstrom": 10.89, "positions_angstrom": {"Lu": [[2.424, 3.202, 7.039], [2.666, 0.603, 9.757], [6.458, 3.606, 1.375]], "O": [[6.462, 5.026, 10.291], [3.078, 0.262, 1.593], [10.312, 2.26, 10.416], [1.537, 4.093, 9.156], [1.612, 0.963, 6.055], [7.077, 0.945, 1.507], [2.203, 2.293, 0.175], [8.768, 3.616, 8.261], [5.548, 8.247, 3.371], [5.724, 5.66, 2.08], [1.541, 6.782, 9.692], [1.218, 8.179, 2.666], [4.117, 2.38, 5.599], [9.206, 0.253, 8.352], [7.517, 4.069, 5.626], [4.696, 10.831, 3.906], [0.301, 2.639, 2.332], [2.138, 9.97, 3.914], [6.114, 8.661, 8.807], [0.729, 0.454, 8.809], [6.549, 1.823, 5.609], [2.505, 1.872, 3.525], [8.281, 6.87, 2.581], [8.559, 8.702, 7.322], [3.177, 8.544, 0.736], [10.207, 8.98, 9.68], [2.245, 4.114, 2.299], [8.36, 7.105, 9.799], [2.94, 9.448, 8.951], [4.884, 2.108, 0.675], [5.432, 5.172, 4.966], [10.47, 7.182, 0.8], [4.773, 10.509, 10.521], [9.72, 9.359, 2.459], [7.057, 2.528, 10.231], [3.534, 4.868, 7.84], [6.945, 3.013, 3.441], [8.591, 3.647, 1.376], [7.226, 9.201, 1.521], [10.775, 9.73, 6.542], [4.19, 10.711, 6.276], [9.92, 3.552, 4.455], [8.748, 6.399, 5.95], [4.556, 3.538, 2.838], [9.464, 0.338, 0.827], [6.357, 7.752, 5.761], [1.021, 10.327, 0.299], [10.128, 5.134, 9.977], [3.867, 8.469, 5.251], [6.235, 0.73, 8.611], [3.111, 6.522, 3.424], [7.294, 10.059, 4.088], [10.538, 6.805, 7.857], [9.936, 8.011, 4.498], [3.641, 1.64, 8.139], [6.7, 5.731, 7.886], [8.967, 1.377, 3.187], [4.326, 6.906, 9.262], [1.71, 4.119, 5.198], [3.614, 5.145, 0.347], [9.327, 1.28, 5.919], [6.54, 10.386, 6.581], [0.246, 2.674, 7.459], [5.789, 7.551, 0.287], [7.612, 10.347, 10.142], [5.778, 3.135, 7.717], [0.137, 5.791, 3.27], [1.196, 7.485, 5.759]], "Ta": [[7.018, 3.839, 8.832], [5.269, 1.255, 7.022], [3.044, 0.577, 4.742], [10.479, 7.034, 9.785], [9.671, 2.192, 1.435], [8.218, 10.469, 2.516], [3.799, 5.263, 2.254], [10.165, 7.467, 2.663], [10.797, 0.646, 7.005], [6.574, 7.504, 2.078], [5.585, 9.485, 5.023], [0.732, 4.081, 3.674], [6.587, 6.894, 9.541], [8.398, 2.511, 4.794], [6.953, 6.0, 5.989], [2.289, 8.012, 4.406], [3.206, 2.168, 1.677], [7.569, 10.013, 8.191], [6.314, 0.748, 10.684], [4.174, 8.709, 10.007], [10.566, 3.537, 9.096], [10.094, 7.881, 6.355], [2.906, 5.506, 9.447]], "Ti": [[10.296, 10.684, 10.075], [1.991, 9.647, 1.625], [5.625, 3.389, 4.709]]}}, "run_times": ["melt and quench on the learned potential PET-MAD-S 1.6 (with VASP's single points, to correct its pressure), 6 runs (97 to 100 atoms): 9,171 to 11,998 s each on 4 vCPUs (AMD EPYC).", "r²SCAN+rVV10 relaxation in VASP, 6 runs (97 to 100 atoms): 1,970 to 5,581 s each on 16 vCPUs (AMD EPYC).", "r²SCAN response to a field in VASP, 4 runs (97 to 100 atoms): 1,741 to 3,343 s each on 16 vCPUs (AMD EPYC).", "r²SCAN response to a field in VASP (again, by damped steps, as the Born charges had missed their sum rule) (97 atoms): 2,294 s on 16 vCPUs (Intel Xeon).", "r²SCAN+rVV10 force constants in VASP, 4 runs (97 to 100 atoms): 883 to 1,769 s each on 16 vCPUs (AMD EPYC, Intel Xeon).", "r²SCAN+rVV10 elastic constants in VASP, with no result: 3,223 s on 16 vCPUs (AMD EPYC).", "HSE06 levels in VASP, 4 runs (97 to 100 atoms): 351 to 550 s each on 16 vCPUs (AMD EPYC).", "r²SCAN optical spectrum in VASP, 4 runs (97 to 100 atoms): 695 to 1,198 s each on 16 vCPUs (AMD EPYC, Intel Xeon).", "r²SCAN+rVV10 elastic constants in VASP, 5 runs (97 to 100 atoms): 1,151 to 2,233 s each on 16 vCPUs (AMD EPYC)."]}